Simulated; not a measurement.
{"film": "amorphous In–Ga oxide (In:Ga = 2:1)", "defect": "one Cl in place of an O", "series": "Cl atoms in place of O in amorphous In–Ga oxide (In:Ga = 2:1), from site to site", "method": "Plane-wave PAW DFT in our DFT code, at the one k-point (¼, ¼, ¼) and at the film's own fixed lattice. r²SCAN found the structures, with the middle of a smooth cutoff at 330 eV in the searches and then at 540 eV. HSE06, DD-PBE0 and HISS are single points at those structures, at 510 eV. DD-PBE0 has 1/ε∞ = 0.259 of exact exchange, by the film's calculated ε∞, and HISS is a double range-separated hybrid. An even number of electrons was relaxed without spin, and then tested for a lower magnetic state in r²SCAN, but not in the hybrids. \"HSE06, relaxed\" is no single point, but has each structure converged again in HSE06. At each charge DFT relaxed starting structures about the site. Where a first round of those gave a form of the wanted sort, with an even number of electrons, a learned potential proposed more. The lowest form of that sort was taken, which needn't be the lowest in the cell. Where hops were searched, it then settled, step by step, into any lower minimum that it reaches with its charge kept, either over less than 0.2 eV or, if that minimum is no hop away, by a way no higher than its lowest hop. The film wasn't annealed about it. At +1 it's the ion Cl⁻ at the chosen O's site, or within 2.5 Å of it. At −1, r²SCAN searched for a form that traps two further electrons on metals, of which one lies within 4.2 Å of that site or of the ion. Where there is none, or the level (+1/−1) lies over the conduction edge, it's a shallow donor as far as this search shows, and any such trap is at most metastable. Its starts had the ion at or beside its site, so that form and level are for an ion that has had no time to diffuse away. Parting into a neutral vacancy and a distant ion is often lower, and is estimated apart, where both were calculated. That adds the vacancy's formation energy to that of the added ion that is its cell's lowest in r²SCAN, with no interaction or barrier. Charge 0 wasn't searched, since all three traps of one electron that we tested gave it to the band in a larger cell. A formation energy has the Fermi level at the same method's conduction edge, counts Cl from ½Cl₂ and O from ½O₂ at rest, and has Kumagai and Oba's correction for a charge's images. A level (q/q′) is the Fermi level at which those charges' lowest forms tie. Unless they say otherwise, levels are counted from the same method's conduction edge in the perfect cell, with its atoms at rest, so a positive one is in the band. The valence edge is that cell's highest filled level, and a level under it means that the holes would rather be in the band. Two charges' forms may lie at different places, and what is calculated from both then includes the energy of that move. The edges are from a 2×2×2 mesh through Γ. Electrons that spread over more than a quarter of the atoms are the band's, and give no value. Atoms' charges and spins, lengths and harmonic wavenumbers are r²SCAN's, the last with all but the defect's own atoms held. A free energy adds the ideal gases, those atoms' modes and an O₂'s spin states, less the chosen O's three modes for each O of the film that those atoms include or replace, and no other change in the film's vibrations or edges. To see whether the glass itself had relaxed, each of r²SCAN's forms was undone and relaxed, which can miss a gain. A form one hop away wasn't, and may include one. It's the end of a hop that was recorded, and others may end lower. In, Ga and Zn count as bonded to O, F or N within 2.65, 2.35 and 2.5 Å, and to Cl within 0.35 more. Two anions are bonded within 2.1 Å, or 2.3 with Cl. A metal's count of O leaves out an added O₂. Its bond to O is broken or made if it passes that length by 0.15 Å on both sides. Coordinates are in Å from the middle of the defect's anions, or from the O that has most of a lone hole, as are a form's distances to the chosen site and to other forms. The film's change leaves out any atom that is added or taken out, with its bonds.", "film's_making": "The film is modelled by 8 cubic, periodic and stoichiometric cells of 180 atoms, with no surface and no hydrogen of their own. A learned potential cooled each from a melt, at 10 K/ps from 1,900 to 700 K, at no pressure. r²SCAN relaxed the cells to zero pressure, though a cube keeps a shear stress of about 1 GPa, and aged them: it put a vacancy (neutral, and +2) or a proton at each O, or a hydride beside each metal atom, relaxed, undid that and relaxed again, and kept any form that was over 0.04 eV lower with no O–O or metal–metal bond. A wider search can still find lower ones. A sputtered or ALD film isn't made so, and its structure may differ.", "known_errors": "At 30 sites of ten such defects in three compositions, r²SCAN's search was repeated with up to twice the starts and other random shakes. Of their 55 forms, 51 kept their energy within 0.05 eV. The other four differed by 0.3 to 0.5 eV (20 to 35% of r²SCAN's mean gap), two each way, so a search can miss a lower form. The two that fell were among the five traps beside F or Cl, so the level (+1/−1) may well be too high, there by 0.15 eV. In cells four times as large, relaxed again in r²SCAN at the lower cutoff and with no new search, 55 formation energies moved by 0.13 eV, and 39 levels by 0.12 (root mean squares; both about 9% of that gap). Those of charged added O, of two holes and of two trapped electrons moved by up to 0.5. At the same structures, 16 r²SCAN levels differed in VASP by 0.04 eV, and 47 formation energies by 0.08 (root mean squares; 3 and 6% of that gap). At 15 sites this defect's formation energy at +1 was higher there, by 0.13 eV (9%) on average, for a reason that we haven't traced. From each method's conduction edge, 27 two-electron levels of added O, and of N, F or Cl in an O's place, lay on average 0.60 eV higher in r²SCAN than in the RPA with G₀W₀'s edge, and 0.42 higher in HSE06 (20 and 14% of G₀W₀'s gap). DD-PBE0's and HISS's differed from the RPA's by 2 and 4% of it (root mean squares).", "lab_check": "No energy or level of this defect in an amorphous film was compared with a measurement, so those and their trends with composition are unchecked. In crystals, the enthalpies of making ZnCl₂, GaCl₃ and InCl₃ from their metals' oxides and Cl₂, with O₂ given off, were compared with measured ones, at 298 K and with r²SCAN's harmonic modes. HSE06's were 0.06 eV off for each Cl (a root mean square; 25% of these small enthalpies), within our bar of 0.2 eV, r²SCAN's 28%, DD-PBE0's 24% and HISS's 9%. HSE06's changes between metals were off by 12% of the measured changes, within our bar of 50%. None has dispersion, which would lower these open crystals, so errors may cancel there. HSE06's gap of amorphous InGaZnO₄ is 21% under measured ones, and DD-PBE0's and HISS's are 8 to 9% over.", "cell": {"atoms": "In48 Ga24 O108", "side_Å": 13.25, "film's_density_g/cm³": 6.44}, "site": "cell 1, site 134 (In3Ga), an O that was chosen at random, apart from its cell's others", "that_O_in_the_perfect_film": {"its_metals_(and_how_many_O_each_has)": "Ga at 1.90 Å (5 O), In at 2.14 Å (6 O), In at 2.20 Å (6 O), In at 2.43 Å (6 O)", "Bader_charge_e": -1.32, "electron's_potential_energy_over_the_mean_at_O_eV": 0.1, "atoms_within_3.5_Å_of_it_xyz": "O 0.00 0.00 0.00; Ga -0.86 0.97 1.39; In -1.69 -0.66 -1.14; In 1.37 0.29 -1.69; In 1.72 -0.74 1.54; O 1.05 1.26 2.03; O -2.61 0.07 0.67; O 0.22 -1.48 -2.29; O 2.70 -0.54 -0.30; O -0.89 2.75 0.72; O -1.80 -2.42 0.15; O -2.01 1.34 -1.96; O 1.82 2.38 -1.24; O 0.38 -1.17 3.10; In 2.12 2.48 0.80; Ga -1.70 2.83 -0.92"}, "cell's_gap_eV": {"r²SCAN": 1.44, "HSE06": 2.44, "DD-PBE0": 3.22, "HISS": 3.4, "HSE06, relaxed": 2.55}, "calculated_static_permittivity_in_the_correction": 14.8, "charges": [{"charge": "+1", "starting_structures": "25", "it_is": "a chloride ion", "its_anions": [{"atom": "Cl", "its_metals_(and_how_many_O_each_has)": "Ga at 2.34 Å (4 O), In at 2.66 Å (5 O)", "Bader_charge_e": -0.67}], "from_the_chosen_site_Å": 1.7, "film's_change": {"furthest_move": "O by 1.48 Å", "move_over_0.5_Å": "10 O, 6 In and 3 Ga", "bonds_broken": "8 In–O and 2 Ga–O", "bonds_made": "6 In–O and 5 Ga–O"}, "atoms_within_3.5_Å_xyz": "Cl 0.00 0.00 0.00; Ga 0.38 -2.24 0.58; In 2.36 0.57 1.09; O -2.61 -0.55 -0.88; Ga -0.41 2.69 0.88; O 2.09 -1.68 1.31; O -1.79 2.40 -0.35; O 1.44 2.49 0.99; O 0.86 0.00 -2.94; O 1.20 0.32 2.81; O -1.31 -2.90 0.30; O 1.37 -2.81 -1.05; O 3.12 0.86 -0.86; In -2.43 1.12 -2.02; Ga -3.32 -0.57 0.78; Ga 1.56 -1.68 -2.63", "its_own_atoms'_wavenumbers_cm⁻¹": [259, 227, 131], "formation_energy_eV": {"r²SCAN": 1.44, "HSE06": 1.73, "DD-PBE0": 2.07, "HISS": 2.3, "HSE06, relaxed": 1.8}, "of_which_the_images'_correction_in_r²SCAN_eV": 0.06, "to_add_for_a_free_energy_eV": {"against": "1 bar of Cl₂ and 0.2 bar of O₂"}}, {"charge": "−1", "starting_structures": "40, of which 40 shared their charge with a band, or had no bond to hold it", "no_form": "r²SCAN found none here, and the hybrids weren't tried."}], "levels_from_the_conduction_edge_eV": "None was found: in r²SCAN no form kept further electrons at the defect, so there it's probably a shallow donor.", "notes": ["At charge +1, this is the form into which it settled while its hops were searched, 0.69 eV under the first search's lowest in r²SCAN. ", "At charge +1, the film doesn't go back once the defect is undone, but in r²SCAN stays 0.73 eV over where it began."], "note_on_the_runs": "A run of rough relaxations has up to four, with the time of all and the steps of the longest.", "run_times": ["rough r²SCAN relaxations of a search, in our DFT code, 27 runs (180 atoms): 125 to 2,476 s each on 4 vCPUs (AMD EPYC, AMD EPYC 9755, Intel Xeon).", "relaxations with a learned potential, and not DFT (180 atoms): 10 s on one shared H100.", "r²SCAN relaxation and single point, in our DFT code, 3 runs (180 atoms): 344 to 383 s each on 8 vCPUs (AMD EPYC 9755, Intel Xeon).", "single points in HSE06, DD-PBE0, HISS, with the search for lower states, in our DFT code, 2 runs (180 atoms): 50 to 62 s each on one H100.", "HSE06 relaxation and single point, in our DFT code, 2 runs (180 atoms): 24 to 31 s each on one H100.", "r²SCAN force constants by finite differences, in our DFT code, 3 runs (180 atoms): 180 to 439 s each on 8 vCPUs (AMD EPYC, AMD EPYC 9755, Intel Xeon).", "the molecule Cl₂ in each method, with its modes, in our DFT code (2 atoms): 129 s on 8 vCPUs (AMD EPYC).", "the molecule O₂ in each method, in our DFT code (2 atoms): 82 s on one H200.", "rough r²SCAN relaxations of a search, in our DFT code (180 atoms): 18 s on one H200.", "r²SCAN relaxation and single point, in our DFT code (180 atoms): 16 s on one H200.", "single points in HSE06, DD-PBE0, HISS, with the search for lower states, in our DFT code (180 atoms): 48 s on one H200.", "HSE06 relaxation and single point, in our DFT code (180 atoms): 24 s on one H200.", "single points in r²SCAN, HSE06, DD-PBE0, HISS, with the search for lower states, in our DFT code (180 atoms): 141 s on one H200.", "single points in HSE06, with the search for lower states, in our DFT code (180 atoms): 38 s on one H200."]}